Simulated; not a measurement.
{"material": "amorphous Al₆₄Zn₂₉Ca₇ oxide", "family": "silicate glasses and oxynitrides", "design": {"base": "Al", "second": "Ca", "second_percent": 7, "third": "Zn", "third_percent": 29, "fourth": null, "fourth_percent": 0, "nitrogen": 0}, "nominal_atomic_percent": {"Al": 27.59, "Ca": 3.02, "O": 56.9, "Zn": 12.5}, "method": "One cell of this glass, which learned potentials quenched from the melt and DFT then relaxed. One cell's values scatter about the glass's. Springs kept the hot anions from pairing. So fast a quench leaves more disorder than a real glass has, and the composition may really crystallise or unmix. VASP then calculated the cells in r²SCAN+rVV10 at one k-point, without spin. A cell counts as relaxed if no force is over 0.15 eV/Å. A learned potential proposes how the ions follow a strain or a field, and directions in which it slides are pinned. That can leave one cell's modulus a fifth too high. The moduli are Voigt's averages, an upper bound. Neighbours are counted within 1.32 times the cation's usual distance to its three nearest anions, and their means are over the cations. The mean bond length averages each kind of bond's median. The formation energy is from the elements' crystals and molecules, whose runs had their own cutoff and k-meshes, with no correction. The electrons' responses are plain r²SCAN's. The spectrum is of independent electrons on a finer mesh, with the empty bands raised by HSE06's shift. Tauc's line is fitted where α is 30,000 to 200,000 per cm, and no gap is given where it ends well below the cells' lowest transitions. The index is at 633 nm, from ε∞ in a finite field, with that spectrum's dispersion.", "check_against_measurements": {"summary": "Against measurements on dense films and bulk glasses of oxides and oxynitrides, this method's mean error, and its root-mean-square error in a change, were: density 1% low and 5% (45 cases); Young's modulus 18% low and 21% (29 cases); index 1% high and 3% (34 cases); dielectric constant κ 3% low and 37% (76 cases); Tauc gap 13% low and 23% (31 cases, and 1 with no value). Over amorphous materials of all sorts, they were 1% high and 2% for 50 bond lengths, and 1% high and 13% for 53 coordination numbers. No formation energy or thermal conductivity was compared.", "properties": {"density": {"bar": "met", "least_change_taken_as_resolved": "12%"}, "Young's modulus": {"bar": "missed, with an error in a change of 21% (23% among films), against a bar of 11% and 64% for predicting no change", "least_change_taken_as_resolved": "26%"}, "refractive index": {"bar": "missed, with an error in a change of 4.1% among films, against a bar of 3.5% and 19% for predicting no change", "least_change_taken_as_resolved": "7%"}, "dielectric constant κ": {"bar": "missed, with an error in a change of 37% (45% among films), against a bar of 15% and 90% for predicting no change", "least_change_taken_as_resolved": "45%"}, "Tauc gap": {"bar": "missed, with an error in a change of 23%, against a bar of 9% and 39% for predicting no change", "least_change_taken_as_resolved": "26%"}, "mean bond length": {"bar": "missed, with an error in a change of 2.7% among films, against a bar of 2% and 22% for predicting no change", "least_change_taken_as_resolved": "4%"}, "mean coordination number": {"bar": "missed, with an error in a change of 13% (15% among films), against a bar of 10% and 69% for predicting no change", "least_change_taken_as_resolved": "17%"}}}, "atoms_in_the_cell": {"Al": 28, "Ca": 3, "O": 58, "Zn": 13}, "density_g_per_cm3": 3.681, "youngs_modulus_gpa": 113.99, "mean_coordination": 4.409, "mean_bond_length_angstrom": 1.889, "formation_energy_ev_per_atom": -2.814, "static_dielectric_constant": 10.314, "refractive_index": 1.736, "bulk_modulus_gpa": 93.401, "shear_modulus_gpa": 43.958, "electronic_dielectric_constant": 2.953, "hse06_gap_between_levels_at_gamma_ev": 4.467, "failures": [], "structure_from_the_learned_potential": {"cubic_cell_side_angstrom": 10.636, "positions_angstrom": {"Al": [[6.265, 9.622, 6.889], [3.642, 3.026, 7.358], [9.075, 0.135, 4.045], [5.565, 1.551, 5.269], [4.374, 1.818, 2.553], [4.484, 9.625, 3.981], [1.234, 9.273, 3.54], [3.373, 5.858, 5.456], [8.203, 0.984, 6.999], [6.23, 7.597, 4.826], [9.17, 6.077, 4.296], [7.865, 0.243, 9.676], [0.139, 2.528, 7.391], [1.933, 0.827, 8.16], [0.605, 4.211, 9.854], [6.298, 3.153, 8.819], [4.781, 10.373, 9.732], [0.483, 10.605, 5.716], [3.614, 7.795, 10.391], [9.761, 2.858, 4.784], [0.979, 7.245, 9.2], [10.089, 4.5, 2.003], [8.781, 7.566, 10.345], [7.303, 6.002, 2.225], [5.488, 4.081, 1.127], [0.828, 6.819, 1.571], [3.327, 2.31, 10.328], [0.602, 7.454, 6.221]], "Ca": [[3.289, 8.723, 7.158], [6.768, 9.244, 1.472], [8.792, 4.946, 7.201]], "O": [[6.6, 3.905, 10.4], [0.175, 0.998, 8.395], [4.103, 1.749, 6.203], [6.291, 0.189, 10.456], [8.673, 9.335, 10.484], [8.176, 4.423, 2.203], [9.121, 2.481, 6.581], [0.335, 0.177, 3.825], [6.56, 4.578, 7.773], [3.824, 3.808, 0.668], [1.953, 10.524, 6.701], [1.181, 5.034, 1.393], [9.726, 6.751, 5.785], [3.704, 4.409, 6.363], [8.876, 1.296, 0.115], [10.429, 3.967, 8.3], [5.045, 0.672, 3.756], [5.401, 8.275, 3.258], [4.654, 6.517, 9.798], [2.84, 2.424, 3.308], [8.646, 1.799, 3.896], [7.516, 6.646, 3.887], [0.824, 8.837, 5.172], [2.967, 5.697, 3.764], [7.686, 7.125, 0.983], [2.232, 6.855, 6.296], [2.9, 9.683, 3.251], [9.033, 4.445, 4.902], [0.06, 7.889, 7.85], [6.184, 3.137, 4.984], [7.376, 1.811, 8.501], [9.344, 10.555, 5.824], [5.085, 6.399, 5.427], [7.168, 8.237, 6.201], [3.233, 0.654, 9.322], [2.765, 7.033, 1.139], [0.886, 0.329, 1.13], [5.127, 9.514, 8.243], [10.123, 6.141, 2.799], [4.514, 2.891, 8.883], [0.125, 3.274, 3.168], [6.71, 0.551, 6.084], [2.391, 8.269, 9.248], [0.641, 8.466, 2.17], [8.504, 9.775, 2.792], [4.902, 9.208, 5.608], [8.137, 6.871, 8.833], [9.842, 4.072, 0.29], [1.597, 2.766, 10.275], [5.61, 5.591, 1.989], [0.612, 2.012, 5.594], [7.938, 10.069, 8.012], [3.774, 1.214, 1.05], [10.52, 7.183, 10.627], [5.786, 2.773, 2.229], [2.015, 2.536, 7.635], [1.611, 5.588, 9.345], [4.265, 9.255, 0.411]], "Zn": [[2.696, 10.196, 1.211], [5.73, 4.649, 6.001], [8.725, 8.258, 7.425], [9.877, 9.756, 1.371], [4.141, 6.738, 2.602], [2.496, 2.031, 5.182], [0.952, 1.647, 2.549], [6.349, 6.158, 9.08], [7.319, 3.15, 3.439], [3.104, 5.351, 10.506], [8.235, 3.057, 0.351], [2.23, 4.232, 2.789], [0.098, 1.424, 10.324]]}}, "structure_relaxed_by_dft": {"cubic_cell_side_angstrom": 10.618, "positions_angstrom": {"Al": [[6.277, 9.606, 6.894], [3.635, 3.004, 7.357], [9.054, 0.128, 4.041], [5.556, 1.539, 5.264], [4.374, 1.819, 2.551], [4.476, 9.609, 3.972], [1.22, 9.253, 3.529], [3.354, 5.839, 5.442], [8.205, 0.987, 6.989], [6.209, 7.596, 4.827], [9.152, 6.067, 4.287], [7.859, 0.249, 9.663], [0.145, 2.527, 7.389], [1.921, 0.799, 8.156], [0.604, 4.225, 9.859], [6.293, 3.146, 8.809], [4.774, 10.361, 9.719], [0.492, 10.596, 5.706], [3.617, 7.786, 10.373], [9.753, 2.849, 4.773], [0.981, 7.249, 9.178], [10.066, 4.488, 1.997], [8.763, 7.553, 10.325], [7.28, 6.005, 2.224], [5.478, 4.081, 1.128], [0.828, 6.806, 1.556], [3.315, 2.3, 10.322], [0.598, 7.444, 6.213]], "Ca": [[3.306, 8.694, 7.142], [6.749, 9.244, 1.465], [8.781, 4.923, 7.183]], "O": [[6.584, 3.919, 10.379], [0.16, 0.986, 8.381], [4.098, 1.729, 6.205], [6.281, 0.209, 10.435], [8.654, 9.32, 10.46], [8.157, 4.429, 2.192], [9.114, 2.485, 6.569], [0.333, 0.18, 3.818], [6.541, 4.564, 7.756], [3.811, 3.799, 0.679], [1.95, 10.48, 6.698], [1.16, 5.023, 1.356], [9.718, 6.714, 5.785], [3.665, 4.371, 6.327], [8.858, 1.28, 0.149], [10.423, 3.971, 8.294], [5.038, 0.67, 3.752], [5.395, 8.26, 3.248], [4.649, 6.506, 9.761], [2.839, 2.425, 3.293], [8.632, 1.793, 3.887], [7.494, 6.632, 3.889], [0.801, 8.82, 5.157], [2.935, 5.7, 3.749], [7.659, 7.122, 0.977], [2.225, 6.837, 6.297], [2.891, 9.653, 3.251], [9.007, 4.428, 4.878], [0.063, 7.902, 7.836], [6.153, 3.131, 4.97], [7.394, 1.819, 8.498], [9.335, 10.549, 5.821], [5.061, 6.388, 5.421], [7.163, 8.214, 6.199], [3.223, 0.648, 9.317], [2.755, 7.018, 1.123], [0.887, 0.33, 1.123], [5.129, 9.494, 8.236], [10.112, 6.13, 2.795], [4.51, 2.878, 8.881], [0.129, 3.269, 3.161], [6.709, 0.551, 6.079], [2.392, 8.277, 9.236], [0.639, 8.45, 2.153], [8.486, 9.732, 2.799], [4.919, 9.181, 5.593], [8.134, 6.847, 8.817], [9.81, 4.041, 0.289], [1.595, 2.772, 10.26], [5.59, 5.585, 1.994], [0.622, 2.015, 5.584], [7.921, 10.055, 8.001], [3.77, 1.206, 1.054], [10.5, 7.168, 10.598], [5.788, 2.768, 2.219], [2.011, 2.509, 7.629], [1.611, 5.594, 9.314], [4.276, 9.238, 0.417]], "Zn": [[2.687, 10.168, 1.202], [5.709, 4.642, 5.991], [8.722, 8.249, 7.412], [9.856, 9.751, 1.361], [4.121, 6.741, 2.592], [2.504, 2.093, 5.17], [0.958, 1.646, 2.542], [6.356, 6.127, 9.073], [7.316, 3.167, 3.451], [3.127, 5.324, 10.434], [8.196, 3.037, 0.384], [2.233, 4.23, 2.744], [0.089, 1.449, 10.316]]}}, "run_times": ["melt and quench on the learned potential PET-MAD-S 1.6 (with VASP's single points, to correct its pressure), 6 runs (100 to 102 atoms): 4,156 to 5,986 s each on 4 vCPUs (AMD EPYC, Intel Xeon).", "r²SCAN+rVV10 relaxation in VASP, 6 runs (100 to 102 atoms): 501 to 1,098 s each on 16 vCPUs (AMD EPYC, Intel Xeon).", "r²SCAN response to a field in VASP, 4 runs (100 to 102 atoms): 1,150 to 2,281 s each on 16 vCPUs (AMD EPYC).", "r²SCAN+rVV10 force constants in VASP, 4 runs (100 to 102 atoms): 1,065 to 1,256 s each on 16 vCPUs (AMD EPYC, Intel Xeon).", "r²SCAN+rVV10 elastic constants in VASP, 6 runs (100 to 102 atoms): 1,490 to 3,148 s each on 16 vCPUs (AMD EPYC, Intel Xeon).", "HSE06 levels in VASP, 4 runs (100 to 102 atoms): 110 to 272 s each on 16 vCPUs (AMD EPYC, Intel Xeon).", "r²SCAN optical spectrum in VASP, 4 runs (100 to 102 atoms): 599 to 802 s each on 16 vCPUs (AMD EPYC)."]}